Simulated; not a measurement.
{"formula": "CaPdCu2Ga4", "space_group": "R-3m", "property": "Bader charges", "method": {"name": "r²SCAN, with Bader's analysis of the density", "program": "our DFT code", "known_error": "In our tests on over 100 crystals, our DFT code's and VASP's mean charges of an element differed by 0.01 e in the median, and by about 0.3 e at most, in perchlorates, where our DFT code's match a calculation with all the electrons."}, "notes": ["Sites are numbered by element in the order of the structure's list, and are given only where an element's atoms differ by 0.05 e or more.", "A Bader charge is not an oxidation state: in a salt it's usually smaller, and in an alloy it also counts how the atoms share the space.", "Our own script averages the atoms' charges, and gives any maximum of the density on a bond between two like atoms of a non-metal or metalloid to those atoms.", "Electrons between the atoms, as in an electride, count as an atom's unless the density has a maximum there."], "values": {"mean_charges_e": {"Ca": 1.4, "Pd": -0.64, "Cu": -0.27, "Ga": -0.05}, "charges_of_unlike_sites_e": {"Ga1": 0.27, "Ga2": -0.37}, "mean_basin_volumes_Å3": {"Ca": 15.0, "Pd": 17.3, "Cu": 15.2, "Ga": 18.5}}, "structure": {"cell": {"a": 4.143, "c": 27.628}, "sites": [["Ca", "3a", 0, 0, 0], ["Pd", "3b", 0, 0, 0.5], ["Cu", "6c", 0, 0, 0.2322], ["Ga", "6c", 0, 0, 0.126], ["Ga", "6c", 0, 0, 0.4039]], "relaxed_in": "r²SCAN", "starting_structure": "a calculated one from the Alexandria database"}, "ground_state": {"method": "r²SCAN", "program": "our DFT code", "energy_above_hull_meV_per_atom": 100, "magnetic_order": "none"}, "run_times": {"this_property": ["Our DFT code, r²SCAN single point with Bader charges (8 atoms, 722 k-points): 38 s on 4 vCPUs (Intel Xeon)."]}}